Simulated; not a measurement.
{"formula": "BiAlSe", "space_group": "P2_1/m", "property": "phonon spectrum", "method": {"name": "harmonic phonons by finite displacements in r²SCAN+rVV10", "program": "The DFT code for the forces and phonopy 4.13 for the interpolation, with our own scripts for the force constants and sums", "known_error": "In our tests of r²SCAN on insulators without moments, the highest optical frequency at Γ, without any longitudinal shift, was typically 1.3% from the measured one (91 crystals) and the entropy at 298 K 1.2% (62), with nine in ten within about 6 and 4%, but one soft polar mode was 30% too low."}, "notes": ["The force constants are from frozen waves at 8 distinct wavevectors, on a superlattice that is at least 7 Å across.", "The LO–TO splitting is from Born charges and ε∞ found by perturbation theory with r²SCAN.", "The sums over the modes are given whether or not the crystal survives to each temperature, and leave out anharmonicity and thermal expansion.", "An instability between the calculated wavevectors could be missed, as could a weak one to a uniform strain.", "The Debye temperature is that of a Debye spectrum with the same mean frequency, and can lie far from the usual one, which rests on the sound waves.", "The dispersion's lines are in the reciprocal axes of the conventional cell, and run from Γ up to the wave that doubles the primitive cell. A point with * is interpolated, which is least sure for the lowest branches, and can make a real mode imaginary. At ζ = 0 the longitudinal modes have their shift for that direction. On a superlattice under 10 Å across, a low mode with * can be off by half or more, as one was in our test of HfVGe.", "Wavevectors q are in the reciprocal axes of the conventional cell.", "The vibrations are calculated without spin–orbit coupling, which can shift them with such heavy atoms.", "The remaining notes are on the crystal's structure and ground state.", "The ground state's two gaps alone don't show whether spin–orbit coupling has inverted the bands.", "Without spin–orbit coupling, the gap in r²SCAN+rVV10 of a compound of Pb, Bi or Po can be far wider than the real one, as it is in PbTe and Bi₂Te₃.", "With spin–orbit coupling a gap in r²SCAN+rVV10 is usually too narrow, unless the bands are inverted, so it needn't be nearer the real one than the gap without."], "caution": "Some of these results are doubtful; see the notes after them.", "values": {"has_imaginary_modes": false, "highest_frequency_cm-1": 391, "optical_frequencies_at_gamma_cm-1": [50, 50, 70, 86, 113, 118, 124, 134, 177, 263, 264, 265, 320, 344, 391], "frequencies_at_zone_boundary_cm-1": {"q = (1/2, 0, 1/2)": [15, 29, 38, 59, 60, 73, 88, 113, 114, 123, 137, 169, 263, 264, 265, 348, 354, 370], "q = (1/2, 0, 0)": [15, 17, 28, 59, 68, 70, 87, 113, 115, 124, 136, 172, 263, 264, 266, 320, 349, 379], "q = (0, 0, 1/2)": [21, 28, 36, 48, 49, 60, 90, 113, 117, 124, 136, 176, 262, 265, 266, 344, 366, 383], "q = (0, 1/2, 0)": [31, 31, 62, 62, 94, 94, 111, 111, 123, 123, 176, 176, 253, 253, 304, 304, 363, 363], "q = (1/2, 1/2, 0)": [33, 33, 62, 62, 89, 89, 106, 106, 122, 122, 180, 180, 253, 253, 304, 304, 367, 367], "q = (1/2, 1/2, 1/2)": [33, 33, 52, 52, 90, 90, 108, 108, 124, 124, 179, 179, 251, 251, 308, 308, 366, 366], "q = (0, 1/2, 1/2)": [34, 34, 54, 54, 97, 97, 112, 112, 124, 124, 175, 175, 251, 251, 306, 306, 361, 361]}, "dispersion_cm-1": {"(ζ, 0, 0)": {"ζ = 0": [0, 0, 0, 50, 50, 70, 86, 113, 118, 124, 134, 177, 263, 264, 265, 320, 350, 391], "ζ = 1/8*": [6, 7, 13, 52, 52, 70, 87, 113, 118, 124, 135, 177, 263, 264, 265, 320, 350, 390], "ζ = 1/4*": [11, 13, 22, 55, 58, 70, 87, 113, 117, 124, 135, 175, 263, 264, 265, 320, 350, 385], "ζ = 3/8*": [14, 16, 27, 58, 65, 70, 87, 113, 116, 124, 136, 173, 263, 264, 266, 320, 349, 381], "ζ = 1/2": [15, 17, 28, 59, 68, 70, 87, 113, 115, 124, 136, 172, 263, 264, 266, 320, 349, 379]}, "(0, ζ, 0)": {"ζ = 0": [0, 0, 0, 50, 50, 70, 86, 113, 118, 124, 134, 177, 264, 265, 294, 320, 344, 391], "ζ = 1/8*": [8, 16, 24, 56, 66, 70, 86, 114, 116, 133, 135, 177, 259, 265, 302, 322, 340, 386], "ζ = 1/4*": [13, 33, 34, 69, 71, 85, 96, 112, 118, 129, 157, 176, 250, 266, 312, 313, 344, 376], "ζ = 3/8*": [22, 35, 50, 68, 88, 89, 109, 112, 121, 126, 172, 176, 247, 264, 301, 312, 355, 368], "ζ = 1/2": [31, 31, 62, 62, 94, 94, 111, 111, 123, 123, 176, 176, 253, 253, 304, 304, 363, 363]}, "(0, 0, ζ)": {"ζ = 0": [0, 0, 0, 50, 50, 70, 86, 113, 118, 128, 134, 177, 263, 264, 265, 344, 356, 391], "ζ = 1/8*": [6, 10, 15, 49, 50, 69, 87, 113, 118, 128, 135, 177, 263, 264, 265, 344, 357, 390], "ζ = 1/4*": [13, 19, 29, 47, 49, 66, 88, 113, 118, 127, 135, 177, 262, 265, 265, 344, 360, 388], "ζ = 3/8*": [18, 26, 36, 46, 49, 63, 89, 113, 117, 125, 135, 176, 262, 265, 266, 344, 364, 385], "ζ = 1/2": [21, 28, 36, 48, 49, 60, 90, 113, 117, 124, 136, 176, 262, 265, 266, 344, 366, 383]}}, "density_of_states": {"bin_width_cm-1": 20, "percent_of_modes": [3, 10, 6, 9, 8, 11, 10, 1, 8, 0, 0, 0, 6, 6, 1, 6, 2, 5, 6, 1]}, "mean_frequency_cm-1": 164, "mean_frequency_by_element_cm-1": {"Bi": 77, "Al": 276, "Se": 139}, "debye_temperature_of_the_mean_frequency_K": 315, "widest_gap_cm-1": 64, "branch_groups": [{"branches": 12, "range_cm-1": [0, 180], "kinetic_energy_percent": {"Bi": 49, "Se": 43}}, {"branches": 6, "range_cm-1": [244, 391], "kinetic_energy_percent": {"Al": 84, "Se": 15}}], "zero_point_energy_meV_per_atom": 30.5, "vibrational_free_energy_meV_per_atom": {"50 K": 29, "100 K": 22, "200 K": -3, "298 K": -39, "600 K": -191, "1000 K": -452}, "vibrational_entropy_J_per_K_mol_atoms": {"50 K": 8.2, "100 K": 17.2, "200 K": 30.4, "298 K": 39.3, "600 K": 56.1, "1000 K": 68.7}, "isochoric_heat_capacity_J_per_K_mol_atoms": {"50 K": 9.9, "100 K": 16.2, "200 K": 21.5, "298 K": 23.2, "600 K": 24.5, "1000 K": 24.8}, "isochoric_specific_heat_at_298_K_J_per_g_K": 0.221, "mean_on_site_force_constant_N_per_m": {"Bi": 105, "Al": 135, "Se": 118}, "rms_displacement_along_one_axis_at_298_K_Å": {"Bi": 0.172, "Al": 0.137, "Se": 0.135}, "rms_displacement_along_one_axis_at_0_K_Å": {"Bi": 0.043, "Al": 0.057, "Se": 0.047}, "rms_displacement_by_axis_at_298_K_Å": {"Bi": {"a": 0.216, "b": 0.154, "c": 0.137}, "Al": {"a": 0.155, "b": 0.117, "c": 0.135}, "Se": {"a": 0.128, "b": 0.11, "c": 0.156}}}, "structure": {"cell": {"a": 6.231, "b": 3.983, "c": 7.489, "beta": 105.24}, "sites": [["Bi", "2e", 0.1863, 0.25, 0.0418], ["Al", "2e", 0.121, 0.25, 0.6678], ["Se", "2e", 0.7404, 0.25, 0.4661]], "relaxed_in": "r²SCAN+rVV10", "starting_structure": "a calculated one from the Alexandria database"}, "ground_state": {"method": "r²SCAN+rVV10", "program": "dft", "energy_above_hull_meV_per_atom": 52, "magnetic_order": "none"}, "notes_on_the_results": {"notes": ["The optical frequencies at Γ are without the shift of the longitudinal modes, which takes none above the highest.", "The zone's boundary is listed only where a wave doubles the cell. The softest mode there has 90% of its kinetic energy on Bi, and moves the atoms mostly along a. Bi moves furthest.", "The displacements are rough, since they rest on long waves that slide layers, chains or molecules past one another."]}, "run_times": {"this_property": ["r²SCAN+rVV10 single point (6 atoms, 288 k-points): 28 s on 4 vCPUs (AMD EPYC).", "r²SCAN+rVV10 single point, 50 runs: from 11 s (6 atoms, 288 k-points) to 24 s (12 atoms, 144 k-points) on 16 vCPUs (AMD EPYC), summing to 15 min.", "r²SCAN DFPT permittivity and Born charges with their ground state (6 atoms, 120 k-points, 800-point k-mesh for the density and further k-points of its own for the field's response): 61 s on 16 vCPUs (AMD EPYC).", "phonopy, phonon spectrum and thermal properties from given force constants (6 atoms): 2 s on 4 vCPUs (AMD EPYC).", "phonopy, phonon density of states from given force constants (6 atoms): 2 s on 4 vCPUs (AMD EPYC).", "phonopy, phonon dispersion from given force constants (6 atoms): 1 s on 4 vCPUs (AMD EPYC).", "Together these used 4.3 vCPU-hours."]}}